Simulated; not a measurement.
{"material": "Li2PtIn", "structure_type": "space group F-43m", "space_group": "F-43m (216)", "method": "Plane-wave PAW DFT, on a perfect, fully ordered crystal. r²SCAN, PBEsol and RPBE each relaxed it at 0 K within its space group, and searched its primitive cell for a lower electronic or magnetic state. Each keeps its own lattice. The main method is r²SCAN, whose lattice and moments any further method takes, with no such search. Spin–orbit coupling is left out unless it's named. Each film or square line is a flawless single crystal at 295 K, with the bulk's bands, and with walls that are assumed to scatter every electron diffusely. Grain boundaries, liners, surface states and confinement are left out, so the narrowest widths only show that model's limit. It's solved in the relaxation-time approximation, in which each state takes the transport time of the nearest patch of the Fermi surface in the bulk's full Boltzmann solution for scattering by phonons. A mean is over 192 evenly spread orientations, as for long grains in series.", "lab_check": "This model passed its lab check on elemental metals' films. With diffuse faces the main method differed from 16 measured rises in resistivity of thin single-crystal films, of 6 elemental metals and nearly all from one laboratory, by 39% on average (12 too low), where our limit for passing is 50%, and gave about half of the one magnet's. It differed from 12 less certain values by a factor of 1.5 on average. An earlier study of this model missed a stricter limit on more films. Lines are unchecked. No compound has a firm check.", "conventional_cell_by_method": {"r²SCAN": {"a_A": 6.3282}, "PBEsol": {"a_A": 6.2933}, "RPBE": {"a_A": 6.4487}}, "primitive_cell_in_r²SCAN": {"vectors_A": [[0.0, 3.1641, 3.1641], [3.1641, 0.0, 3.1641], [3.1641, 3.1641, 0.0]], "fractional_sites": [["Li", 0.0, 0.0, 0.0], ["Li", 0.25, 0.25, 0.25], ["Pt", 0.5, 0.5, 0.5], ["In", 0.75, 0.75, 0.75]]}, "largest_difference_from_a_fuller_solution_on_the_Cartesian_axes_at_5_to_20_nm_percent": {"r²SCAN": 0.3, "PBEsol": 0.3, "RPBE": 0.3, "r²SCAN with spin–orbit coupling": 0.2}, "widths_nm": [2, 3, 4, 5, 7, 10, 15, 20, 30, 50], "mean_resistivity_uohm_cm": {"r²SCAN": {"bulk": 8.81, "film": [28.8, 22.9, 19.7, 17.7, 15.2, 13.3, 11.8, 11.0, 10.2, 9.63], "line": [53.8, 39.1, 31.6, 27.1, 21.8, 17.8, 14.7, 13.2, 11.6, 10.4]}, "PBEsol": {"bulk": 8.67, "film": [28.4, 22.5, 19.3, 17.4, 15.0, 13.1, 11.6, 10.8, 10.1, 9.47], "line": [53.0, 38.4, 31.1, 26.6, 21.5, 17.6, 14.5, 12.9, 11.4, 10.3]}, "RPBE": {"bulk": 10.5, "film": [31.8, 25.4, 22.0, 19.8, 17.3, 15.3, 13.6, 12.8, 12.0, 11.4], "line": [57.8, 42.2, 34.4, 29.6, 24.1, 19.9, 16.7, 15.0, 13.4, 12.2]}, "r²SCAN with spin–orbit coupling": {"bulk": 9.42, "film": [30.0, 23.9, 20.6, 18.5, 16.0, 14.0, 12.5, 11.7, 10.9, 10.2], "line": [55.6, 40.5, 32.8, 28.1, 22.7, 18.6, 15.4, 13.9, 12.3, 11.1]}}, "least_and_most_of_the_orientations_tried_in_r²SCAN_uohm_cm": {"film": {"5 nm": [15.1, 19.6], "10 nm": [12.1, 14.4], "20 nm": [10.4, 11.5]}, "line": {"5 nm": [23.0, 30.9], "10 nm": [16.2, 19.6], "20 nm": [12.5, 13.9]}}, "by_top_face_in_r²SCAN_uohm_cm": {"(001), with the current along [110]": {"film": {"5 nm": 19.6, "10 nm": 14.4, "20 nm": 11.5}, "line": {"5 nm": 27.2, "10 nm": 17.8, "20 nm": 13.1}}, "(001), with the current at right angles to [110]": {"film": {"5 nm": 19.6, "10 nm": 14.4, "20 nm": 11.5}, "line": {"5 nm": 27.2, "10 nm": 17.8, "20 nm": 13.1}}, "(110), with the current along [1-10]": {"film": {"5 nm": 15.1, "10 nm": 12.1, "20 nm": 10.4}, "line": {"5 nm": 27.2, "10 nm": 17.8, "20 nm": 13.1}}, "(110), with the current at right angles to [1-10]": {"film": {"5 nm": 18.1, "10 nm": 13.7, "20 nm": 11.2}, "line": {"5 nm": 30.9, "10 nm": 19.6, "20 nm": 13.9}}, "(111), with the current along [10-1]": {"film": {"5 nm": 17.4, "10 nm": 13.2, "20 nm": 10.9}, "line": {"5 nm": 27.4, "10 nm": 17.9, "20 nm": 13.2}}, "(111), with the current at right angles to [10-1]": {"film": {"5 nm": 17.4, "10 nm": 13.2, "20 nm": 10.9}, "line": {"5 nm": 26.6, "10 nm": 17.6, "20 nm": 13.0}}}, "mean_resistivity_of_a_10_nm_line": {"range_across_methods_as_percent_of_their_mean": 13.0, "over_copper's_in_the_same_functional": {"r²SCAN": 2.2, "PBEsol": 2.19, "RPBE": 2.3, "r²SCAN with spin–orbit coupling": 2.3}}, "mean_resistivity_of_a_5_nm_line": {"range_across_methods_as_percent_of_their_mean": 11.0, "over_copper's_in_the_same_functional": {"r²SCAN": 1.86, "PBEsol": 1.85, "RPBE": 1.92, "r²SCAN with spin–orbit coupling": 1.94}}, "run_times": ["r²SCAN relaxation of the crystal, with a search for lower electronic states, in the DFT code (4 atoms): 69 s on 32 vCPUs (Intel Xeon).", "PBEsol relaxation of the crystal, with a search for lower electronic states, in the DFT code (4 atoms): 21 s on 32 vCPUs (AMD EPYC).", "RPBE relaxation of the crystal, with a search for lower electronic states, in the DFT code (4 atoms): 54 s on 32 vCPUs (Intel Xeon).", "r²SCAN phonons and phonon-limited resistivity, in the DFT code (4 atoms): 44 s on one H100.", "PBEsol phonons and phonon-limited resistivity, in the DFT code (4 atoms): 33 s on one H100.", "RPBE phonons and phonon-limited resistivity, in the DFT code (4 atoms): 45 s on one H100.", "r²SCAN with spin–orbit coupling phonons and phonon-limited resistivity, in the DFT code (4 atoms): 101 s on one H100."]}